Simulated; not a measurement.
{"formula": "BaPt2Al9", "space_group": "I4_1/amd", "property": "Bader charges", "method": {"name": "r²SCAN, with Bader's analysis of the density", "program": "our DFT code", "known_error": "In our tests on over 100 crystals, our DFT code's and VASP's mean charges of an element differed by 0.01 e in the median, and by about 0.3 e at most, in perchlorates, where our DFT code's match a calculation with all the electrons."}, "notes": ["Sites are numbered by element in the order of the structure's list, and are given only where an element's atoms differ by 0.05 e or more.", "A Bader charge is not an oxidation state: in a salt it's usually smaller, and in an alloy it also counts how the atoms share the space.", "Our own script averages the atoms' charges, and gives any maximum of the density on a bond between two like atoms of a non-metal or metalloid to those atoms.", "Electrons between the atoms, as in an electride, count as an atom's unless the density has a maximum there.", "The values leave out spin–orbit coupling."], "structure": {"origin_choice": 2, "cell": {"a": 10.737, "c": 7.376}, "sites": [["Ba", "4a", 0, 0.75, 0.125], ["Pt", "8d", 0, 0, 0.5], ["Al", "4b", 0, 0.25, 0.375], ["Al", "32i", 0.1234, 0.0472, 0.1887]], "relaxed_in": "r²SCAN", "starting_structure": "a calculated one from the Alexandria database"}, "values": {"mean_charges_e": {"Ba": 1.07, "Pt": -4.1, "Al": 0.79}, "charges_of_unlike_sites_e": {"Al1": 1.35, "Al2": 0.72}, "mean_basin_volumes_Å3": {"Ba": 24.5, "Pt": 34.8, "Al": 13.2}}, "ground_state": {"method": "r²SCAN", "program": "our DFT code", "energy_above_hull_meV_per_atom": 57, "magnetic_order": "none"}, "run_times": {"this_property": ["Our DFT code, r²SCAN single point with Bader charges (24 atoms, 256 k-points): 29 s on 16 vCPUs (AMD EPYC)."]}}